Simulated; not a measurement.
{"property": "capture of carriers at a defect's level", "host": "bixbyite Y₂O₃", "formula": "Y2O3", "space_group": "Ia-3", "defect": "Zn on a site of Y", "symbol": "Zn_Y", "level": "(+2/+1)", "lies_on": "site 1 of Y's 2 kinds (6 O at a mean 2.28 Å in the crystal)", "method": "Every value is calculated by DFT, and not measured, in our plane-wave PAW DFT code. Each is under its method's name: the screened hybrid HSE06; DD-r²SCAN, which is r²SCAN with a share of 1/ε∞ = 0.267 of unscreened exact exchange; the middle-range hybrid HISS; or plain r²SCAN, whose gap is too narrow. The cell has 160 sites, on r²SCAN's lattice, with one mean-value k-point and smooth cutoffs centred on 510 eV (HSE06 and HISS) and 540 eV (DD-r²SCAN and r²SCAN). Each charge's start came from a search of many sites, shapes and spins in r²SCAN and HSE06, on an earlier build. HSE06 relaxed those starts. To find two states that a downhill path joins, one charge's structure is then given the other charge and relaxed. Each method relaxed both states at those spins, and followed each along the line through the minima, with closed shells kept unpolarised. Lower electronic states were searched for at both minima's structures, and not at the other points. The points take a looser SCF tolerance than the default, which moved a test's energy by under 0.2 meV. Where the carrier leaves its orbital on the defect, the difference of the two curves is extended as a straight line. Levels have Kumagai and Oba's correction (Phys. Rev. B 89, 195205), and count from that method's own band edges. The ions beyond the cell are added, as a second vibration that a point charge displaces, to the relaxation energies, Huang–Rhys factors, light, barriers and cross-sections. Cross-sections follow Alkauskas, Yan and Van de Walle (Phys. Rev. B 90, 075202), on each method's anharmonic curves. All take HSE06's electron–phonon coupling with the bands within 26 meV of the edge, uncorrected for the cell's charge, and a point charge's Sommerfeld factor at HSE06's harmonic mean mass. That analysis is by our own code. There is no spin–orbit coupling, dispersion term, vibrational entropy or narrowing of the gap by vibrations.", "lab_check": {"result": "This kind missed most of the marks that were set before it was compared with measurements. Only its levels passed. The figures are HSE06's, mostly for Si, Ge and GaN, and no gate oxide or silicon nitride was checked.", "levels": "Passed in HSE06 and DD-r²SCAN, and missed in the other two. 55 of 57 were found, and missed by 0.13 eV on average (10% of the gap), and by up to 0.67. DD-r²SCAN's missed by 0.13, HISS's by 0.18 and r²SCAN's by 0.28. Differences within a host missed by 0.14 eV, which is 90% of their mean size, though those over 0.2 eV had the right sign in 93% of pairs. The only three in oxides (Ga₂O₃ and ZnO) were all about 0.4 eV too shallow (34 to 71% of their depth). HSE06's gaps of GaN and AlN are 8% too narrow, and the other hybrids' 5 to 16% too wide. Oxides' gaps may be further off.", "relaxation_energies": "Missed. 20 were too large by 0.17 eV on average (53% of the measured mean), as an offset and not a factor, and the other hybrids' were larger still. In GaN about 0.07 eV of that comes from how the measured ones are defined. Changes within a host were good to 28%, and those over 0.1 eV had the right sign in 96% of pairs. Ten phonon energies were 37% too low, largely as they leave out the ions beyond the cell.", "light": "Missed. All 16 energies were too low, by 0.45 eV on average (17%; DD-r²SCAN's missed by 12% and HISS's by 11%) and by up to 1.3 in ZnO, though changes over 0.2 eV within a host all had the right sign. Ten widths in GaN were within 11% on average, but their order was unreliable.", "cross_sections": "Missed badly. 30 of 44 got a value. The 16 that release under three times their relaxation energy were off by a median factor of 10, and by up to 10⁵. The other 14 were off by a median factor of about 6,000, and by up to 10¹⁰ or more, nearly all too low, as were all 7 at attractive centres.", "barriers": "Missed. The cross-sections' own had a value for only 11, which missed by 0.02 eV on average, or as much as their size. Of the 16 classical barriers on the curves, 8 were under 0.1 eV, and the rest were 0.12 to 2.3 eV. So a high barrier or a small cross-section here doesn't show that the real capture is slow."}, "known_error": "A random sample, of 69 levels of 25 defects, was repeated in HSE06 in a cell about twice as large, at one k-point. In gaps over 2 eV the levels moved by 0.3% of the gap on average, the relaxation energies by 1.5% of their mean and the barriers by 5% of theirs. In narrower gaps those were 1.3%, 7% and 27%, the last mostly in a few cases. Cross-sections typically moved under twofold, but at worst by over 10⁵ (in Ge). By the later, fuller set of those repeats, about one in nine distances between the minima, and one in seven Huang–Rhys factors, moved by 10% or more. Searching 26 crossings in all coordinates changed their barriers by about 20% of their mean, and lowered 5 by over 0.1 eV. In a small cell, VASP's HSE06 repeated 172 sums of the two relaxation energies to 0.3% of their mean in the wider gaps, and to 0.5% in the narrower. In one more it ended in another electronic state, and was 55% higher. A barrier that rests on an extended curve is rough. Searching 61 defects again, with three times the random moves, found a lower state at 7 of their 183 stable charges (4%).", "definitions": "Q is the mass-weighted distance along the straight line from the higher charge's minimum (x = 0) to the lower's (x = 1). A charge's relaxation energy is its energy at the other's structure above its own minimum. Its phonon energy is from the cell's curvature along Q about that minimum, and its Huang–Rhys factor counts the phonons in its relaxation. A barrier on the curves is the least classical energy at which the two states meet, with the carrier at its band's edge. Tunnelling or a crossing off the line can make a real activation energy far lower, and a repulsive centre's field adds to it. Marcus's is (released − λ)²/4λ, for the mean relaxation energy λ, where the two are within twofold. A capture is inverted if it releases more than the final charge's relaxation energy. Light's energies are vertical ones, between the level and that band's edge. They're given where they lie in the gap and both charges keep the carrier on the defect, and don't show that it glows. A width is at half height, for a Gaussian. It takes one vibration along the line for all those in the cell, and so is narrower than they would give wherever soft and stiff ones both take part. A cross-section is for direct capture by many phonons alone, into one final structure, and is the coefficient over √(3kT/m), with the density-of-states mass. It leaves out capture through excited or hydrogen-like states, other vibrations, Auger capture and light, so a real one can be far larger. The carrier is taken to be in its band, though many oxides trap holes by themselves. A host's atom between the sites, with an empty site beside it, has sometimes just swung aside by about 1 Å, with its bonds whole. A small v is a vacancy.", "notes_with_values_in_HSE06_unless_they_name_another_method": ["In this host HSE06 traps a hole with no defect, about 0.13 eV from its band's edge. So a defect binds one only by as much as its level is deeper than that.", "Some of these results are doubtful; see the notes after them."], "band_gap_eV": {"HSE06": 5.66, "DD-r²SCAN": 6.82, "HISS": 6.42, "r²SCAN": 4.67}, "level_above_valence_band_eV": {"HSE06": 0.48, "DD-r²SCAN": 1.24, "HISS": 1.06}, "distance_between_the_minima_u½Å": {"HSE06": 4.19, "DD-r²SCAN": 4.19, "HISS": 3.09}, "longest_move_of_an_atom_Å": {"HSE06": 0.37, "DD-r²SCAN": 0.36, "HISS": 0.18}, "part_of_each_relaxation_energy_from_ions_beyond_the_cell_eV": 0.29, "states": [{"charge": 2, "net_spin_μB": 3, "structure_in_HSE06": "One Zn lies 0.77 Å from a 6-fold site of Y, with 3 O at 1.94 Å.", "relaxation_is_a_rough_one_from_an_extended_curve_in": "HSE06", "relaxation_energy_eV": {"HSE06": 1.11, "DD-r²SCAN": 1.32, "HISS": 1.33}, "phonon_energy_meV": {"HSE06": 22, "DD-r²SCAN": 23, "HISS": 30}, "Huang_Rhys_factor": {"HSE06": 41.0, "DD-r²SCAN": 48.0, "HISS": 38.0}}, {"charge": 1, "net_spin_μB": 2, "structure_in_HSE06": "One Zn lies 0.50 Å from a 6-fold site of Y, with 4 O at 1.98 to 2.30 Å.", "relaxation_energy_eV": {"HSE06": 1.1, "DD-r²SCAN": 1.35, "HISS": 1.39}, "phonon_energy_meV": {"HSE06": 23, "DD-r²SCAN": 24, "HISS": 32}, "Huang_Rhys_factor": {"HSE06": 39.0, "DD-r²SCAN": 48.0, "HISS": 38.0}}], "electron_capture": {"reaction": "Zn_Y(+2) + e⁻ → Zn_Y(+1)", "centre": "attractive", "energy_released_eV": {"HSE06": 5.18, "DD-r²SCAN": 5.57, "HISS": 5.36}, "barrier_rests_on_an_extended_curve_in": "HSE06, DD-r²SCAN and HISS", "barrier_on_the_curves_eV": {"HSE06": "over 2.5", "DD-r²SCAN": "over 2.5", "HISS": "over 2.5"}, "Marcus's_barrier_eV": {"HSE06": "over 2.5", "DD-r²SCAN": "over 2.5", "HISS": "over 2.5"}, "emitted_light_eV": {"HSE06": 4.08, "DD-r²SCAN": 4.22, "HISS": 3.97}, "its_width_at_0_K_eV": {"DD-r²SCAN": 0.48, "HISS": 0.55}, "no_cross_section": "No usable electron–phonon coupling was obtained."}, "hole_capture": {"reaction": "Zn_Y(+1) + h⁺ → Zn_Y(+2)", "centre": "repulsive", "energy_released_eV": {"HSE06": 0.48, "DD-r²SCAN": 1.24, "HISS": 1.06}, "barrier_rests_on_an_extended_curve_in": "DD-r²SCAN", "barrier_on_the_curves_eV": {"DD-r²SCAN": 0.0, "HISS": 0.02}, "Marcus's_barrier_eV": {"HSE06": 0.09, "DD-r²SCAN": 0.0, "HISS": 0.02}, "absorbed_light_that_frees_the_carrier_eV": {"HSE06": 1.58, "DD-r²SCAN": 2.59, "HISS": 2.45}, "no_cross_section": "No usable electron–phonon coupling was obtained."}, "agreement_between_methods": {"the_level_lies": {"in the gap's lower half": "HSE06, DD-r²SCAN and HISS"}, "the_lower_barrier_on_the_curves_is": {"the hole's": "HSE06, DD-r²SCAN and HISS"}, "the_electron's_capture_is": {"inverted": "HSE06, DD-r²SCAN and HISS"}, "the_hole's_capture_is": {"not inverted": "HSE06, DD-r²SCAN and HISS"}, "range_of_λ_among_the_hybrids_as_percent_of_its_mean": 20}, "atoms_in_HSE06": {"orbital_that_takes_the_carrier": "By Löwdin's projections at x = 0.5 and one k-point, which can make like atoms differ, it has 63% on O5 (mostly p), 7% on O7 (mostly p) and 6% on O2 (mostly p), and 3% on the half of the atoms that is furthest from the defect.", "bonds_and_near_distances_that_change_most_Å_from_+2_to_+1": ["O5–Zn1 2.912 → 2.300", "O1–Zn1 1.936 → 2.076", "Y3–O9 2.245 → 2.363", "Y2–O5 2.392 → 2.295", "Y2–O8 2.202 → 2.285", "Y1–O2 2.330 → 2.249"], "columns": "atom | place at x = 0, in Å from the defect's middle | move to x = 1, in Å | moments at x = 0 and 1, in μB | Bader charges likewise", "nearest_atoms": ["Zn1 | 0.00 0.00 0.00 | -0.28 -0.24 -0.01 | 0.01 0.01 | 1.28 1.32", "O1 | 0.94 0.91 -1.43 | -0.11 -0.07 0.04 | 0.05 0.10 | -1.40 -1.39", "O2 | -1.43 0.94 0.91 | -0.03 0.12 0.02 | 0.05 0.01 | -1.40 -1.43", "O3 | 0.91 -1.43 0.94 | 0.05 -0.02 0.03 | 0.05 0.04 | -1.40 -1.42", "O4 | 0.70 -2.10 -1.90 | 0.02 -0.03 0.00 | 0.79 0.78 | -0.90 -0.90", "O5 | -2.10 -1.90 0.70 | 0.21 0.11 -0.12 | 0.79 0.01 | -0.90 -1.45", "O6 | -1.90 0.70 -2.10 | -0.01 -0.01 0.04 | 0.79 0.76 | -0.90 -0.92", "Y1 | -0.42 2.21 2.58 | -0.01 0.00 -0.01 | 0.00 0.00 | 2.23 2.23", "Y2 | -0.38 -3.08 1.87 | -0.06 0.02 -0.05 | 0.01 0.00 | 2.24 2.24", "Y3 | -3.17 -3.52 -0.52 | 0.10 0.12 0.07 | 0.01 0.00 | 2.23 2.24", "O7 | -1.83 -4.59 1.05 | 0.01 -0.09 -0.02 | 0.08 0.00 | -1.45 -1.49", "O8 | 0.61 -4.23 3.46 | 0.00 -0.01 0.00 | 0.00 0.00 | -1.48 -1.49", "O9 | -4.39 -4.73 -1.96 | 0.03 0.03 0.02 | 0.00 0.00 | -1.48 -1.49"]}, "curves_in_HSE06": {"columns": "x | Q in u½Å | the cell's energy in eV above its own minimum, of Zn_Y(+2) | of Zn_Y(+1). Brackets mark a point that the curve leaves out, as one charge's electrons are changing their state there or before it, and a dash one that wasn't obtained.", "points": ["-1.53 | -6.41 | 2.605 | –", "-1.13 | -4.75 | 1.407 | (2.607)", "-0.75 | -3.16 | 0.609 | (1.699)", "-0.38 | -1.60 | 0.152 | (1.132)", "0.00 | 0.00 | 0.000 | (0.806)", "0.25 | 1.05 | 0.062 | 0.538", "0.50 | 2.10 | 0.236 | 0.253", "0.75 | 3.15 | 0.488 | 0.066", "1.00 | 4.19 | (0.723) | 0.000", "1.37 | 5.74 | (0.924) | 0.175", "1.66 | 6.97 | – | 0.666", "1.90 | 7.99 | – | 1.487", "2.11 | 8.85 | – | 2.705"]}, "host_crystal": {"primitive_cell_Å": ["5.3045 5.3045 5.3045", "5.3045 -5.3045 -5.3045", "-5.3045 5.3045 -5.3045"], "supercell_matrix": [[-1, 1, 0], [0, -1, 1], [1, 2, 1]], "nearest_image_Å": 15, "means_over_directions_in_r²SCAN": {"optical_permittivity": 3.75, "static_permittivity": 12.8, "mean_longitudinal_optical_phonon_meV": 74}, "masses_of_one_band_and_valley_in_HSE06": {"electron": {"density_of_states": 0.52, "harmonic_mean": 0.52}, "hole": {"density_of_states": 2.9, "harmonic_mean": 2.5}}}, "notes_on_the_results": {"notes_with_values_in_HSE06_unless_they_name_another_method": ["The search for starts, in HSE06 or r²SCAN, met a state well under its own lowest Zn_Y(+2), at this charge or another, in which the host had rearranged further or another defect had formed. That state wasn't taken as a start.", "In the search for starts Zn_Y(+2) had another spin within 0.1 eV, so its spin is undecided.", "This Zn_Y(+1) lies 0.26 eV above the lowest that was found at that charge, which lies on site 2 of Y's 2 kinds (6 O at a mean 2.28 Å in the crystal). The level between the two charges' lowest states, which needs a change of site, is at 0.21 eV from the valence band's edge.", "The search for starts, in HSE06 or r²SCAN, met a state well under its own lowest Zn_Y(+1), at this charge or another, in which the host had rearranged further or another defect had formed. That state wasn't taken as a start.", "In HSE06 and DD-r²SCAN the carrier changes its orbital on the defect between the minima. The curves keep to one orbital, so barriers beyond that change are less sure.", "In r²SCAN a carrier spread over the cell on relaxing, so there are no values.", "With no defect, this host traps two holes in HSE06 as an O–O bond, and this level is little deeper than that, if at all. "]}, "run_times": ["HSE06 relaxation and search for lower electronic states in our DFT code, 4 runs (160 atoms): 34 to 67 s each on one H100.", "HSE06 in our DFT code: both charges' relaxations, the points of both curves, and the searches for lower electronic states (160 atoms): 346 s on one H100.", "HSE06 relaxation of the perfect supercell, and band edges in the primitive cell, in our DFT code (160 atoms): 20 s on one H200.", "HSE06 electron–phonon couplings with the band edges in our DFT code (160 atoms): 421 s on one H100.", "DD-r²SCAN in our DFT code: both charges' relaxations, the points of both curves, and the searches for lower electronic states (160 atoms): 494 s on one H100.", "DD-r²SCAN relaxation of the perfect supercell, and band edges in the primitive cell, in our DFT code (160 atoms): 20 s on one H200.", "HISS in our DFT code: both charges' relaxations, the points of both curves, and the searches for lower electronic states (160 atoms): 400 s on one H100.", "HISS relaxation of the perfect supercell, and band edges in the primitive cell, in our DFT code (160 atoms): 37 s on one H200.", "r²SCAN in our DFT code: both charges' relaxations, the points of both curves, and the searches for lower electronic states (160 atoms): 1,466 s on 32 vCPUs (Intel Xeon 6975P-C).", "r²SCAN relaxation of the perfect supercell, and band edges in the primitive cell, in our DFT code (160 atoms): 18 s on 32 vCPUs (AMD EPYC)."]}